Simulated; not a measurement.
{"formula": "HfZrPdAu", "space_group": "P4mm", "property": "electric field gradients and quadrupole couplings", "method": {"name": "r²SCAN", "program": "our DFT code", "known_error": "These runs use's own PAW data, which differ from the ground state's."}, "notes": ["The gradients are for atoms at rest. Vzz is the tensor's principal value of largest size. A coupling is the size of eQVzz/h, for the isotope's tabulated quadrupole moment Q (Stone, IAEA, INDC(NDS)-0833, 2021).", "Spin–orbit coupling is left out, which can move the gradients at and beside Hf and Au. In our tests it moved some heavy elements' by next to nothing, and Bi's in Bi₂Se₃ by over half."], "caution": "Some of these results are doubtful; see the notes after them.", "values": {"sites": {"Hf": {"Vzz_1e21_V_per_m2": 10.5, "asymmetry": 0.0, "isotope": "177Hf", "quadrupole_coupling_size_MHz": 854, "highest_NQR_line_MHz": 183}, "Zr": {"Vzz_1e21_V_per_m2": 3.54, "asymmetry": 0.0, "isotope": "91Zr", "quadrupole_coupling_size_MHz": 15.1, "highest_NQR_line_MHz": 4.52}, "Pd": {"Vzz_1e21_V_per_m2": -8.19, "asymmetry": 0.0, "isotope": "105Pd", "quadrupole_coupling_size_MHz": 131, "highest_NQR_line_MHz": 39.2}, "Au": {"Vzz_1e21_V_per_m2": -19.1, "asymmetry": 0.0, "Vzz_axis": "along c (towards a neighbouring Hf)", "isotope": "197Au", "quadrupole_coupling_size_MHz": 253, "highest_NQR_line_MHz": 127}}}, "structure": {"cell": {"a": 3.446, "c": 6.398}, "sites": [["Hf", "1a", 0, 0, 0], ["Zr", "1b", 0.5, 0.5, 0.3063], ["Pd", "1b", 0.5, 0.5, 0.7898], ["Au", "1a", 0, 0, 0.5396]], "relaxed_in": "r²SCAN", "starting_structure": "a calculated one from the Alexandria database"}, "ground_state": {"method": "r²SCAN", "program": "our DFT code", "energy_above_hull_meV_per_atom": 12, "magnetic_order": "none"}, "notes_on_the_results": {"notes": ["By Löwdin's projections in our DFT code, Au's d orbitals hold 9.58 electrons, and dxy + dx²−y² − (dxz + dyz)/2 − dz² is +0.04, with z along the axis of Vzz. These counts move charge from anions to cations, so they compare only between sites with like neighbours, and to about 0.03 electron. A positive imbalance makes Vzz more positive, but uneven p orbitals, which aren't counted, often outweigh it.", "The gradient at Pd is what is left of large parts that cancel. In our repeats of gradients over 0.3 × 10²¹ V/m² that passed our other checks, our DFT code's and VASP's sizes differed by over a quarter at 3 of 36 sites of Pd.", "The gradient at Au is less sure than the known error says. Those of linear gold(I) were 11 to 38% too small, and those of square-planar gold(III) up to 1.9 mm/s off, most of all where the measured one is near zero.", "At Hf, Zr and Pd, a coarser mesh of k-points may change the gradient by up to a quarter, or by 0.04 × 10²¹ V/m² where it is small."]}, "run_times": {"this_property": ["Our DFT code, r²SCAN single point with electric field gradients (4 atoms, 12,696 k-points): 9.4 min on 4 vCPUs (Intel Xeon).", "Our DFT code, r²SCAN single point with electric field gradients on a coarser k-mesh as a check (4 atoms, 5,202 k-points): 1.8 min on 4 vCPUs (Intel Xeon).", "Our DFT code, r²SCAN single point (4 atoms, 2,744 k-points): 37 s on 4 vCPUs (AMD EPYC).", "Together these used 47 vCPU-minutes."]}}